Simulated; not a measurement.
{"formula": "YIrC2", "space_group": "Amm2", "property": "optical response and colour of a metal", "method": {"name": "r²SCAN", "program": "dft", "known_error": "In our tests on 21 metals, its reflectance near 633 nm missed the measured one by 4 percentage points in the median, but by 19 to 28 in copper, TiN and AuAl₂, and in an earlier test by 38 in VN."}, "notes": ["The spectrum is that of independent particles, without local fields or spin–orbit coupling. The free electrons' damping isn't calculated, but taken as 0.1 eV. The transitions between bands are smeared by 0.1 eV, and their lifetimes, which would smooth peaks and dips, are left out.", "A reflectance is a flat surface's at normal incidence, and the colour is that of its mirror reflection in daylight. They and ε are means over polarisations. The film is free-standing and has that mean ε, and the sunlight is AM1.5G. The sphere is far smaller than the wavelength, and a value for a range is a mean over photon energy. The dip is the lowest clear local minimum from 390 to 750 nm, and its place is only rough.", "The lowest plasmon is taken as the first energy at which ε₁ rises through zero with an ε₂ under 2, or under 5 if that zero is sharp. The strongest peak of energy loss can lie far higher. Over 8 eV ε₁ often grazes zero, so the plasmon can be many eV wide, and another zero could have counted. Its energy hasn't been tested against measurement."], "structure": {"cell": {"a": 3.595, "b": 4.611, "c": 6.542}, "sites": [["Y", "2a", 0, 0, 0], ["Ir", "2b", 0.5, 0, 0.375], ["C", "4e", 0.5, 0.1479, 0.682]], "relaxed_in": "r²SCAN", "starting_structure": "a guess, made by putting other elements into another crystal's structure, and relaxing or resizing it with learned potentials"}, "values": {"unscreened_plasma_energy_of_free_electrons_eV": 2.93, "least_unscreened_plasma_energy_over_polarisations_eV": 2.31, "polarisation_of_plasmon_and_onset": "along a", "lowest_plasmon_eV": 16.68, "interband_onset_eV": null, "reflectance_percent": {"450 nm": 32, "550 nm": 38, "633 nm": 44, "650 nm": 45}, "permittivity_at_633_nm": {"ε1": 11, "ε2": 12}, "dip_in_reflectance": {"wavelength_nm": 470, "reflectance_percent": 31}, "interband_ε2": {"0.5 eV": 3.9, "0.75 eV": 11, "1 eV": 16, "1.25 eV": 9.5, "1.5 eV": 8.0, "2 eV": 12, "3 eV": 11, "5 eV": 7.9}, "colour_CIELAB": {"L*": 68, "a*": 4, "b*": 7, "C*": 8}, "sunlight_absorbed_by_an_opaque_piece_percent": 57, "daylight_through_a_10_nm_film_percent": 36, "width_of_hyperbolic_range_eV": 0.39, "absorption_of_a_small_sphere_in_water_um2_per_um3": {"400 to 700 nm": 15, "700 to 1350 nm": 4.9}, "mean_interband_ε2_from_800_to_2500_nm": 11}, "ground_state": {"method": "r²SCAN", "program": "dft", "energy_above_hull_meV_per_atom": 96, "magnetic_order": "none"}, "notes_on_the_results": {"notes": ["The free electrons' plasma energy is 2.93 eV (3.6 along a, 2.3 along b and 2.7 along c). The plasmon is given for light polarised along a, where the crystal conducts best. That polarisation's ε₁ first rises through zero at 0.60 eV, but with an ε₂ of 13 that is too damped to count as a plasmon. The lowest zero that is sharp, or has little loss, is the plasmon at 16.68 eV. By axis, the lowest plasmons are: none under 8 eV (a zero at 0.60 eV is too damped) along a, none under 8 eV (a zero at 0.57 eV is too damped) along b and 0.68 eV along c.", "Up to 8 eV, the mean ε₂ of the transitions between bands has local peaks of 19 at 0.9 eV, 12 at 2.2 eV, 12 at 4.1 eV and 9.3 at 6.2 eV. For light polarised along a, the ε₂ of the transitions between bands is already over 1 at 0.3 eV, the lowest energy that is looked at, so no onset is given. A clear window, in which it stays under 1 just above the plasmon, is looked for only where the plasmon lies under 5 eV.", "At 633 nm, by axis, ε is −1.7 + 4.3i along a, 18 + 15i along b and 15 + 16i along c. Depending on the polarisation, it reflects 40% along a, 46% along b and 45% along c, a contrast of 6 points.", "Between 0.5 and 5 eV, a small sphere of it in water absorbs with its most prominent peak at 0.63 eV, where its cross-section for each volume is 7.7 μm² per μm³ and ε is −3.2 + 4.3i for the polarisation that absorbs most. By 5 eV that cross-section has risen further, to 39. The sphere's plasmon needs ε₁ near −3.5 and a small ε₂.", "From 1.35 eV to 1.74 eV the crystal is hyperbolic: ε₁ is negative for one polarisation and positive for another, and in both larger in size than ε₂. The loss matters least at 1.60 eV, where ε is −8.4 + 6.8i along a, 19 + 7.7i along b and 16 + 9.4i along c. Its lower end is set by the negative ε₁, and just beyond it ε is −15 + 15i along a. Its upper end is set by the negative ε₁, and just beyond it ε is −4.7 + 4.9i along a."]}, "run_times": {"this_property": ["r²SCAN single point with independent-particle optics (4 atoms, 1,152 k-points, 576-point k-mesh for the optics, 47 bands, k·p interpolation between the k-points): 60 s on 4 vCPUs (Intel Xeon)."]}}